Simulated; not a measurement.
{"series": "S on Sb in GaSb", "what_changes": "the dopant's concentration, and with it the shape of its ordered array", "about": "These values are gathered from the members' own records, and the series may have further members that aren't given here. A pair of members is compared in the methods that have both. The methods disagree on it if two put it in opposite orders, each by more than any stated margin, and it's otherwise too close to tell if one is within that margin. Signs are counted likewise. A percentage is null where the mean size is within the margin. Agreement between methods doesn't show that they're right.", "quantities": [{"quantity": "free electrons for each dopant, with holes negative", "methods_and_checks": ["Plane-wave PAW calculations in VASP 6.6.1 (our patched build) of ordered supercells with the undoped lattice, on r²SCAN's structures (with rVV10 in a layered host), with no spin–orbit coupling. Our own script unfolds their bands onto the host's."], "members": [{"member": "1.56% of the Sb sites (2.7×10²⁰ cm⁻³)", "note": "In r²SCAN, TASK and LAK a band edge isn't well defined.", "r²SCAN": 1.0, "TASK": 1.0, "LAK": 1.0}, {"member": "3.12% of the Sb sites (5.5×10²⁰ cm⁻³)", "note": "In TASK a band edge isn't well defined.", "r²SCAN": 1.0, "TASK": 1.0, "LAK": 1.0}, {"member": "6.25% of the Sb sites (1.1×10²¹ cm⁻³)", "note": "In r²SCAN, TASK and LAK its effect on the Fermi level is uncertain. In r²SCAN, TASK and LAK it mixes so much with the band that its mass is rough.", "HSE06": 1.0, "r²SCAN": 1.0, "TASK": 1.0, "LAK": 1.0}], "agreement": {"margin": 0.15, "all methods": {"on_each_member's_sign": {"agree": 3, "disagree": 0}, "on_each_pair's_order": {"agree": 0, "disagree": 0, "too_close_to_tell": 3}}, "TASK against r²SCAN": {"on_each_member's_sign": {"agree": 3, "disagree": 0}, "on_each_pair's_order": {"agree": 0, "disagree": 0, "too_close_to_tell": 3}, "mean_difference": 0.0, "mean_absolute_difference_as_percent_of_the_mean_size": 0.0, "mean_absolute_difference_in_changes_between_members_as_percent_of_their_mean_size": null}, "LAK against r²SCAN": {"on_each_member's_sign": {"agree": 3, "disagree": 0}, "on_each_pair's_order": {"agree": 0, "disagree": 0, "too_close_to_tell": 3}, "mean_difference": 0.0, "mean_absolute_difference_as_percent_of_the_mean_size": 0.0, "mean_absolute_difference_in_changes_between_members_as_percent_of_their_mean_size": null}}}, {"quantity": "the change in the gap between the host's band edges, at the undoped lattice, in eV", "methods_and_checks": ["Plane-wave PAW calculations in VASP 6.6.1 (our patched build) of ordered supercells with the undoped lattice, on r²SCAN's structures (with rVV10 in a layered host), with no spin–orbit coupling. Our own script unfolds their bands onto the host's. None of these functionals has the carriers' dynamical screening, which narrows a real doped crystal's gap, and only the hybrid has part of their exchange. The gap's narrowing by carriers missed our check: for Si in β-Ga₂O₃ and Zn in GaAs, HSE06 gave only about 12% of that inferred from measurements, and the meta-GGAs about 5%. For 11 isovalent dopants in tetrahedral hosts and In₂O₃, HSE06's change of gap, with the lattice free, always had the measured sign, and a median error of 0.02 eV, or 18% (15 to 34% in the meta-GGAs). It missed our check on the differences between one host's dopants. The array's shape matters. For 147 dopants in two shapes of cell, scaled to one concentration, r²SCAN's change of gap differed by a median of 0.012 eV (28% of it), and for one in ten by over 0.04 eV, or more than its own size. The edges are the host's own, at Γ and at Γ, and each is the mean of any states that the dopant splits, at one k-point of the cell. Its own states, a split-off one or another valley may lie further into the gap."], "members": [{"member": "1.56% of the Sb sites (2.7×10²⁰ cm⁻³)", "note": "In r²SCAN, TASK and LAK a band edge isn't well defined."}, {"member": "3.12% of the Sb sites (5.5×10²⁰ cm⁻³)", "note": "In TASK a band edge isn't well defined.", "r²SCAN": -0.088, "LAK": -0.095}, {"member": "6.25% of the Sb sites (1.1×10²¹ cm⁻³)", "note": "In r²SCAN, TASK and LAK its effect on the Fermi level is uncertain. In r²SCAN, TASK and LAK it mixes so much with the band that its mass is rough.", "HSE06": -0.372, "r²SCAN": -0.314, "TASK": -0.302, "LAK": -0.33}], "agreement": {"margin": 0.01, "all methods": {"on_each_member's_sign": {"agree": 2, "disagree": 0}, "on_each_pair's_order": {"agree": 1, "disagree": 0}}, "LAK against r²SCAN": {"on_each_member's_sign": {"agree": 2, "disagree": 0}, "on_each_pair's_order": {"agree": 1, "disagree": 0}, "mean_difference": -0.0115, "mean_absolute_difference_as_percent_of_the_mean_size": 5.7, "mean_absolute_difference_in_changes_between_members_as_percent_of_their_mean_size": 4.0}}}, {"quantity": "the change in the gap once the lattice is free, in eV", "methods_and_checks": ["Plane-wave PAW calculations in VASP 6.6.1 (our patched build) of ordered supercells with the undoped lattice, on r²SCAN's structures (with rVV10 in a layered host), with no spin–orbit coupling. Our own script unfolds their bands onto the host's. None of these functionals has the carriers' dynamical screening, which narrows a real doped crystal's gap, and only the hybrid has part of their exchange. The gap's narrowing by carriers missed our check: for Si in β-Ga₂O₃ and Zn in GaAs, HSE06 gave only about 12% of that inferred from measurements, and the meta-GGAs about 5%. For 11 isovalent dopants in tetrahedral hosts and In₂O₃, HSE06's change of gap, with the lattice free, always had the measured sign, and a median error of 0.02 eV, or 18% (15 to 34% in the meta-GGAs). It missed our check on the differences between one host's dopants. The array's shape matters. For 147 dopants in two shapes of cell, scaled to one concentration, r²SCAN's change of gap differed by a median of 0.012 eV (28% of it), and for one in ten by over 0.04 eV, or more than its own size. The edges are the host's own, at Γ and at Γ, and each is the mean of any states that the dopant splits, at one k-point of the cell. Its own states, a split-off one or another valley may lie further into the gap. To that is added the undoped host's change of gap, in r²SCAN, under the strain that would free the doped cell."], "members": [{"member": "3.12% of the Sb sites (5.5×10²⁰ cm⁻³)", "note": "In TASK a band edge isn't well defined.", "r²SCAN": -0.057, "LAK": -0.064}, {"member": "6.25% of the Sb sites (1.1×10²¹ cm⁻³)", "note": "In r²SCAN, TASK and LAK its effect on the Fermi level is uncertain. In r²SCAN, TASK and LAK it mixes so much with the band that its mass is rough.", "HSE06": -0.309, "r²SCAN": -0.251, "TASK": -0.239, "LAK": -0.267}], "agreement": {"margin": 0.01, "all methods": {"on_each_member's_sign": {"agree": 2, "disagree": 0}, "on_each_pair's_order": {"agree": 1, "disagree": 0}}, "LAK against r²SCAN": {"on_each_member's_sign": {"agree": 2, "disagree": 0}, "on_each_pair's_order": {"agree": 1, "disagree": 0}, "mean_difference": -0.0115, "mean_absolute_difference_as_percent_of_the_mean_size": 7.5, "mean_absolute_difference_in_changes_between_members_as_percent_of_their_mean_size": 4.6}}}, {"quantity": "the lattice's mean linear strain over the dopants' density, in Å³", "methods_and_checks": ["r²SCAN in VASP 6.6.1 (our patched build): the stress of an ordered supercell, relaxed at the undoped lattice, over the host's stiffness. Against measured lattices, for 17 dopants in Si, Ge, diamond, GaAs, GaSb and two oxides, the median error in the strain over the dopants' density was 0.25 Å³, or 9%, with every sign right, which passed our check. In those oxides, Nb's in SrTiO₃ was 1% too large, and Sn's in In₂O₃ 37% too small. It has no layered host. "], "members": [{"member": "3.12% of the Sb sites (5.5×10²⁰ cm⁻³)", "note": "In TASK a band edge isn't well defined.", "r²SCAN": -2.47}, {"member": "6.25% of the Sb sites (1.1×10²¹ cm⁻³)", "note": "In r²SCAN, TASK and LAK its effect on the Fermi level is uncertain. In r²SCAN, TASK and LAK it mixes so much with the band that its mass is rough.", "r²SCAN": -2.51}]}]}